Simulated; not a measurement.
{"material": "LaInO₃/PbHfO₃ on LaInO₃(001)", "family": "junctions of perovskite oxides", "design": {"substrate": "LaInO3", "face": "001", "first": "LaInO3", "second": "PbHfO3"}, "junction": "LaInO₃/PbHfO₃ on LaInO₃(001)", "structure": "perovskite", "substrate": "LaInO₃", "face": "(001)", "method": {"program": "dft", "version": "0.2.0 for most permittivities and relaxations of superlattices", "settings": "PAW at 520 eV. Each layer is relaxed in r²SCAN as a strained bulk crystal. Its band edges are those of a dielectric-dependent hybrid, which is PBE0 with its share of exact exchange set once to the inverse of the layer's electronic permittivity in r²SCAN. r²SCAN adds the shifts from a finer k-mesh and from spin–orbit coupling. The potentials at the atoms of an r²SCAN superlattice line up the two layers, whose middles are held while the interfaces relax, and the barriers are the mean of its two interfaces'."}, "check_against_measurements": {"summary": "The barrier for holes was compared with five measured junctions (Schafranek et al., 2011; Treske et al., 2015; Baniecki et al., 2017; Kim et al., 2019; Hoffmann et al., 2026), which are too few for a verdict. Two of the five are photoemission values that their authors think 0.3 and 0.4 eV too small, and two more junctions were left out since laboratories disagree. Its mean error was 0.58 eV in a value, more than the measured values' mean size of 0.34 eV, and 0.43 eV in a change between two junctions, which beats predicting no change (0.73 eV) only through one of the five. Two barriers calculated as 1.1 eV were measured as 0.16 and 0.30 eV, and one calculated as −0.54 eV as 0.15 eV. HSE06, which hadn't been chosen beforehand, did better on the same five, with 0.37 eV in a value and 0.16 eV in a change. The barrier for electrons did worse than predicting no change, with a mean error of 1.2 eV on six junctions, whose values were derived from valence offsets and gaps, or from tunnelling fits that their authors call underestimates (Kim et al., 2017 and 2019; Cho et al., 2021). Alloys and the gaps are unchecked.", "properties": {"barrier for holes": {"bar": "missed, with too few cases, an error in a change of 0.43 eV, against a bar of 0.35 and 0.73 for predicting no change, and an error in a value of 0.58 eV, against a bar of 0.17", "least_change_taken_as_resolved": "0.75 eV"}}, "failed": {"barrier for electrons": "an error in a change of 0.83 eV, against a bar of 0.13 and 0.27 for predicting no change"}}, "warnings": "An alloy is one small ordered cell, the interfaces are undoped, and the atoms don't vibrate. Whether a layer could be grown, or would relax its strain, separate or take another structure, is untested. Each bulk layer keeps a centre of inversion, so a ferroelectric is calculated unpolarised. The superlattice's free planes can polarise. In five junctions with a titanate, barring their moves in the plane changed the r²SCAN line-up by up to 0.05 eV. Relaxed in the DFT code's r²SCAN, eleven alloys' lattice constants lay from 0.1% below to 0.8% above the interpolated ones, so an alloy's strains can be out by that much. Two B cations in equal amounts are in rock-salt order, whose gap may be far from a random alloy's. The layers share an AO plane at one interface and a BO₂ plane at the other, and the barriers are the mean of the two. Those planes leave no charge even where the cations' valences differ, so any electron gas is left out.", "definitions": "The barrier for electrons is the second layer's conduction edge less the first's, and that for holes is the first's valence edge less the second's. Of the four methods, the last is the result, and the only one that the check against measurements speaks of. The substrate only sets the lattice in the plane. Strain is positive under tension, against a lattice that in an alloy is interpolated linearly between calculated ones.", "barriers_from_the_first_layer_into_the_second_eV": {"r²SCAN": {"electrons": -0.291, "holes": -0.236}, "HSE06": {"electrons": -0.327, "holes": -0.447}, "dielectric-dependent hybrid": {"electrons": -0.435, "holes": -0.664}, "that hybrid with spin–orbit coupling": {"electrons": -0.796, "holes": -0.651}}, "calculated_alignment": "straddling (type I)", "layers": [{"material": "LaInO₃", "is_an_ordered_model_of_an_alloy": false, "strains_along_the_cell_vectors_in_the_plane_percent": [0.0, 0.0], "principal_strains_in_the_plane_percent": [-0.0, -0.0], "strain_along_the_growth_percent": -0.03, "mean_bonds_A": {"In–O": 2.169}, "mean_B_O_B_angles_degrees": {"in the plane": 145.2, "across the plane": 142.3}, "electronic_permittivity_r2scan": 4.48, "share_of_exact_exchange": 0.223, "orbitals_of_the_edges_r2scan": {"valence": {"O 2p": 0.937, "In 4d": 0.052, "La 4f": 0.008}, "conduction": {"O 2s": 0.246, "O 2p": 0.161, "In 5s": 0.34, "La 5s": 0.021, "La 6s": 0.221, "La 4f": 0.008}}, "gap_eV": {"r²SCAN": 3.483, "HSE06": 4.299, "dielectric-dependent hybrid": 4.78, "that hybrid with spin–orbit coupling": 4.78}, "structure_before_relaxing_A": {"symbols": ["O", "O", "O", "O", "O", "O", "O", "O", "O", "O", "O", "O", "In", "In", "In", "In", "La", "La", "La", "La"], "cell": [[5.839, 0.0, 0.0], [0.0, 5.839, 0.0], [0.0, 0.0, 8.257]], "positions": [[1.313775, 1.605725, -0.20644], [4.233275, 1.313775, 0.20644], [1.605725, 4.525225, -0.20644], [4.525225, 4.233275, 0.20644], [0.291929, 0.0, 2.06425], [2.627571, 2.9195, 2.06425], [1.313775, 1.605725, 4.33494], [4.233275, 1.313775, 3.92206], [1.605725, 4.525225, 4.33494], [4.525225, 4.233275, 3.92206], [-0.291929, 0.0, 6.19275], [3.211429, 2.9195, 6.19275], [0.0, 0.0, 0.0], [2.9195, 2.9195, 0.0], [0.0, 0.0, 4.1285], [2.9195, 2.9195, 4.1285], [2.9195, 0.0, 2.06425], [0.0, 2.9195, 2.06425], [2.9195, 0.0, 6.19275], [0.0, 2.9195, 6.19275]]}, "structure_after_relaxing_A": {"symbols": ["O", "O", "O", "O", "O", "O", "O", "O", "O", "O", "O", "O", "In", "In", "In", "In", "La", "La", "La", "La"], "cell": [[5.839, 0.0, 0.0], [0.0, 5.839, 0.0], [0.0, 0.0, 8.254455]], "positions": [[1.163292, 1.755191, 7.760958], [4.082792, 1.164309, 0.493497], [1.756208, 4.674691, 7.760958], [4.675708, 4.083809, 0.493497], [0.657483, 0.253598, 2.063614], [2.262017, 3.173098, 2.063614], [1.163292, 1.755191, 4.620725], [4.082792, 1.164309, 3.63373], [1.756208, 4.674691, 4.620725], [4.675708, 4.083809, 3.63373], [5.181517, -0.253598, 6.190842], [3.576983, 2.665902, 6.190842], [0.0, 0.0, 0.0], [2.9195, 2.9195, 0.0], [0.0, 0.0, 4.127228], [2.9195, 2.9195, 4.127228], [2.993059, -0.274889, 2.063614], [-0.073559, 2.644611, 2.063614], [2.845941, 0.274889, 6.190842], [0.073559, 3.194389, 6.190842]]}}, {"material": "PbHfO₃", "is_an_ordered_model_of_an_alloy": false, "strains_along_the_cell_vectors_in_the_plane_percent": [0.43, 0.43], "principal_strains_in_the_plane_percent": [0.43, 0.43], "strain_along_the_growth_percent": -0.48, "mean_bonds_A": {"Hf–O": 2.091}, "mean_B_O_B_angles_degrees": {"in the plane": 160.2, "across the plane": 158.4}, "electronic_permittivity_r2scan": 5.76, "share_of_exact_exchange": 0.174, "orbitals_of_the_edges_r2scan": {"valence": {"O 2p": 0.767, "Pb 6s": 0.223, "Pb 6p": 0.005}, "conduction": {"O 2s": 0.149, "O 2p": 0.059, "Hf 5s": 0.01, "Hf 6s": 0.006, "Hf 5d": 0.059, "Pb 6p": 0.719}}, "gap_eV": {"r²SCAN": 2.956, "HSE06": 3.525, "dielectric-dependent hybrid": 3.68, "that hybrid with spin–orbit coupling": 3.333}, "structure_before_relaxing_A": {"symbols": ["O", "O", "O", "O", "O", "O", "O", "O", "O", "O", "O", "O", "Hf", "Hf", "Hf", "Hf", "Pb", "Pb", "Pb", "Pb"], "cell": [[5.839, 0.0, 0.0], [0.0, 5.839, 0.0], [0.0, 0.0, 8.20086]], "positions": [[1.313775, 1.605725, -0.205027], [4.233275, 1.313775, 0.205027], [1.605725, 4.525225, -0.205027], [4.525225, 4.233275, 0.205027], [0.291942, 0.0, 2.050215], [2.627558, 2.9195, 2.050215], [1.313775, 1.605725, 4.305457], [4.233275, 1.313775, 3.895403], [1.605725, 4.525225, 4.305457], [4.525225, 4.233275, 3.895403], [-0.291942, 0.0, 6.150645], [3.211442, 2.9195, 6.150645], [0.0, 0.0, 0.0], [2.9195, 2.9195, 0.0], [0.0, 0.0, 4.10043], [2.9195, 2.9195, 4.10043], [2.9195, 0.0, 2.050215], [0.0, 2.9195, 2.050215], [2.9195, 0.0, 6.150645], [0.0, 2.9195, 6.150645]]}, "structure_after_relaxing_A": {"symbols": ["O", "O", "O", "O", "O", "O", "O", "O", "O", "O", "O", "O", "Hf", "Hf", "Hf", "Hf", "Pb", "Pb", "Pb", "Pb"], "cell": [[5.839, 0.0, 0.0], [0.0, 5.839, 0.0], [0.0, 0.0, 8.182287]], "positions": [[1.321374, 1.596707, 7.878526], [4.240874, 1.322793, 0.303762], [1.598126, 4.516207, 7.878526], [4.517626, 4.242293, 0.303762], [0.388986, 0.024381, 2.045572], [2.530514, 2.943881, 2.045572], [1.321374, 1.596707, 4.394905], [4.240874, 1.322793, 3.787382], [1.598126, 4.516207, 4.394905], [4.517626, 4.242293, 3.787382], [5.450014, -0.024381, 6.136715], [3.308486, 2.895119, 6.136715], [0.0, -0.0, -0.0], [2.9195, 2.9195, -0.0], [0.0, -0.0, 4.091144], [2.9195, 2.9195, 4.091144], [2.979237, -0.038342, 2.045572], [-0.059737, 2.881158, 2.045572], [2.859763, 0.038342, 6.136715], [0.059737, 2.957842, 6.136715]]}}], "superlattice": {"thicknesses_A": {"LaInO₃": 22.7, "PbHfO₃": 26.6}, "atoms_held": [1, 3, 6, 8, 11, 14, 17, 20, 23, 26, 29, 31, 34, 36, 39, 42, 45, 48, 51, 53, 56, 59, 63, 66, 70, 73, 76, 79, 82, 85, 89, 92, 95, 98, 102, 105, 108, 111, 115, 118], "structure_before_relaxing_A": {"symbols": ["O", "O", "O", "O", "O", "O", "O", "O", "O", "O", "O", "O", "O", "O", "O", "O", "O", "O", "O", "O", "O", "O", "O", "O", "O", "O", "O", "O", "O", "O", "O", "O", "O", "In", "In", "In", "In", "In", "In", "In", "In", "In", "In", "In", "La", "La", "La", "La", "La", "La", "La", "La", "La", "La", "La", "O", "O", "O", "O", "O", "O", "O", "O", "O", "O", "O", "O", "O", "O", "O", "O", "O", "O", "O", "O", "O", "O", "O", "O", "O", "O", "O", "O", "O", "O", "O", "O", "O", "O", "O", "O", "O", "O", "O", "Hf", "Hf", "Hf", "Hf", "Hf", "Hf", "Hf", "Hf", "Hf", "Hf", "Hf", "Hf", "Hf", "Pb", "Pb", "Pb", "Pb", "Pb", "Pb", "Pb", "Pb", "Pb", "Pb", "Pb", "Pb", "Pb"], "cell": [[5.839, 0.0, 0.0], [0.0, 5.839, 0.0], [0.0, 0.0, 49.292184]], "positions": [[1.163292, 1.755191, 48.798687], [1.163292, 1.755191, 7.760958], [1.163292, 1.755191, 16.015413], [4.082792, 1.164309, 8.747952], [4.082792, 1.164309, 17.002407], [1.756208, 4.674691, 48.798687], [1.756208, 4.674691, 7.760958], [1.756208, 4.674691, 16.015413], [4.675708, 4.083809, 8.747952], [4.675708, 4.083809, 17.002407], [0.657483, 0.253598, 2.063614], [0.657483, 0.253598, 10.318069], [0.657483, 0.253598, 18.572524], [2.262017, 3.173098, 2.063614], [2.262017, 3.173098, 10.318069], [2.262017, 3.173098, 18.572524], [1.163292, 1.755191, 4.620725], [1.163292, 1.755191, 12.87518], [1.163292, 1.755191, 21.129635], [4.082792, 1.164309, 3.63373], [4.082792, 1.164309, 11.888185], [4.082792, 1.164309, 20.14264], [1.756208, 4.674691, 4.620725], [1.756208, 4.674691, 12.87518], [1.756208, 4.674691, 21.129635], [4.675708, 4.083809, 3.63373], [4.675708, 4.083809, 11.888185], [4.675708, 4.083809, 20.14264], [5.181517, 5.585402, 6.190842], [5.181517, 5.585402, 14.445297], [3.576983, 2.665902, 6.190842], [3.576983, 2.665902, 14.445297], [3.576983, 2.665902, 22.699752], [0.0, 0.0, -0.0], [0.0, 0.0, 8.254455], [0.0, 0.0, 16.50891], [2.9195, 2.9195, 8.254455], [2.9195, 2.9195, 16.50891], [0.0, 0.0, 4.127228], [0.0, 0.0, 12.381683], [0.0, 0.0, 20.636138], [2.9195, 2.9195, 4.127228], [2.9195, 2.9195, 12.381683], [2.9195, 2.9195, 20.636138], [2.993059, 5.564111, 2.063614], [2.993059, 5.564111, 10.318069], [2.993059, 5.564111, 18.572524], [5.765441, 2.644611, 2.063614], [5.765441, 2.644611, 10.318069], [5.765441, 2.644611, 18.572524], [2.845941, 0.274889, 6.190842], [2.845941, 0.274889, 14.445297], [0.073559, 3.194389, 6.190842], [0.073559, 3.194389, 14.445297], [0.073559, 3.194389, 22.699752], [1.321374, 1.596707, 24.441562], [1.321374, 1.596707, 32.623849], [1.321374, 1.596707, 40.806136], [4.240874, 1.322793, 25.049085], [4.240874, 1.322793, 33.231372], [4.240874, 1.322793, 41.413659], [4.240874, 1.322793, 0.303762], [1.598126, 4.516207, 24.441562], [1.598126, 4.516207, 32.623849], [1.598126, 4.516207, 40.806136], [4.517626, 4.242293, 25.049085], [4.517626, 4.242293, 33.231372], [4.517626, 4.242293, 41.413659], [4.517626, 4.242293, 0.303762], [0.388986, 0.024381, 26.790895], [0.388986, 0.024381, 34.973182], [0.388986, 0.024381, 43.155469], [2.530514, 2.943881, 26.790895], [2.530514, 2.943881, 34.973182], [2.530514, 2.943881, 43.155469], [1.321374, 1.596707, 29.140228], [1.321374, 1.596707, 37.322515], [1.321374, 1.596707, 45.504802], [4.240874, 1.322793, 28.532705], [4.240874, 1.322793, 36.714992], [4.240874, 1.322793, 44.897279], [1.598126, 4.516207, 29.140228], [1.598126, 4.516207, 37.322515], [1.598126, 4.516207, 45.504802], [4.517626, 4.242293, 28.532705], [4.517626, 4.242293, 36.714992], [4.517626, 4.242293, 44.897279], [5.450014, 5.814619, 22.699751], [5.450014, 5.814619, 30.882038], [5.450014, 5.814619, 39.064325], [5.450014, 5.814619, 47.246612], [3.308486, 2.895119, 30.882038], [3.308486, 2.895119, 39.064325], [3.308486, 2.895119, 47.246612], [0.0, 0.0, 24.745323], [0.0, 0.0, 32.92761], [0.0, 0.0, 41.109897], [2.9195, 2.9195, 24.745323], [2.9195, 2.9195, 32.92761], [2.9195, 2.9195, 41.109897], [2.9195, 2.9195, -0.0], [0.0, 0.0, 28.836467], [0.0, 0.0, 37.018754], [0.0, 0.0, 45.201041], [2.9195, 2.9195, 28.836467], [2.9195, 2.9195, 37.018754], [2.9195, 2.9195, 45.201041], [2.979237, 5.800658, 26.790895], [2.979237, 5.800658, 34.973182], [2.979237, 5.800658, 43.155469], [5.779263, 2.881158, 26.790895], [5.779263, 2.881158, 34.973182], [5.779263, 2.881158, 43.155469], [2.859763, 0.038342, 22.699751], [2.859763, 0.038342, 30.882038], [2.859763, 0.038342, 39.064325], [2.859763, 0.038342, 47.246612], [0.059737, 2.957842, 30.882038], [0.059737, 2.957842, 39.064325], [0.059737, 2.957842, 47.246612]]}, "structure_after_relaxing_A": {"symbols": ["O", "O", "O", "O", "O", "O", "O", "O", "O", "O", "O", "O", "O", "O", "O", "O", "O", "O", "O", "O", "O", "O", "O", "O", "O", "O", "O", "O", "O", "O", "O", "O", "O", "In", "In", "In", "In", "In", "In", "In", "In", "In", "In", "In", "La", "La", "La", "La", "La", "La", "La", "La", "La", "La", "La", "O", "O", "O", "O", "O", "O", "O", "O", "O", "O", "O", "O", "O", "O", "O", "O", "O", "O", "O", "O", "O", "O", "O", "O", "O", "O", "O", "O", "O", "O", "O", "O", "O", "O", "O", "O", "O", "O", "O", "Hf", "Hf", "Hf", "Hf", "Hf", "Hf", "Hf", "Hf", "Hf", "Hf", "Hf", "Hf", "Hf", "Pb", "Pb", "Pb", "Pb", "Pb", "Pb", "Pb", "Pb", "Pb", "Pb", "Pb", "Pb", "Pb"], "cell": [[5.839, 0.0, 0.0], [0.0, 5.839, 0.0], [0.0, 0.0, 49.292184]], "positions": [[1.175557, 1.823673, 49.118492], [1.163292, 1.755191, 7.760958], [1.16191, 1.754541, 16.005704], [4.082792, 1.164309, 8.747952], [4.074483, 1.1591, 17.002263], [1.845569, 4.706419, 49.12], [1.756208, 4.674691, 7.760958], [1.754331, 4.674607, 16.012997], [4.675708, 4.083809, 8.747952], [4.670685, 4.089886, 17.016171], [0.612634, 0.223225, 2.1054], [0.657483, 0.253598, 10.318069], [0.648048, 0.251743, 18.556544], [2.329648, 3.122361, 2.056518], [2.262017, 3.173098, 10.318069], [2.272787, 3.166339, 18.555609], [1.159838, 1.769217, 4.611874], [1.163292, 1.755191, 12.87518], [1.042557, 1.851857, 21.007202], [4.078747, 1.168585, 3.659789], [4.082792, 1.164309, 11.888185], [4.063494, 1.157607, 20.154071], [1.770256, 4.685811, 4.605618], [1.756208, 4.674691, 12.87518], [1.719627, 4.647948, 21.042135], [4.681584, 4.077576, 3.660031], [4.675708, 4.083809, 11.888185], [4.670601, 4.073028, 20.211144], [5.181626, 5.585427, 6.200335], [5.181517, 5.585402, 14.445297], [3.579577, 2.664428, 6.202859], [3.576983, 2.665902, 14.445297], [3.466974, 2.899738, 22.731859], [0.011528, -0.057632, 0.032459], [0.0, 0.0, 8.254455], [-0.0061, 0.003992, 16.50344], [2.9195, 2.9195, 8.254455], [2.921625, 2.91613, 16.503662], [-0.011128, 0.000745, 4.148106], [0.0, 0.0, 12.381683], [0.000843, 0.012504, 20.614566], [2.931668, 2.925534, 4.146141], [2.9195, 2.9195, 12.381683], [2.890199, 2.880987, 20.62858], [2.97071, 5.587865, 2.082216], [2.993059, 5.564111, 10.318069], [2.980675, 5.548961, 18.567022], [5.783508, 2.642106, 2.078494], [5.765441, 2.644611, 10.318069], [5.770739, 2.65277, 18.58932], [2.846015, 0.277161, 6.194724], [2.845941, 0.274889, 14.445297], [0.072629, 3.193738, 6.19383], [0.073559, 3.194389, 14.445297], [0.023558, 3.188672, 22.629057], [1.2501, 1.670145, 24.351825], [1.321374, 1.596707, 32.623849], [1.405109, 1.538895, 40.792687], [4.216085, 1.319644, 25.030791], [4.240874, 1.322793, 33.231372], [4.395527, 1.50291, 41.398392], [4.137343, 1.316824, 0.523992], [1.527989, 4.474408, 24.375955], [1.598126, 4.516207, 32.623849], [1.511481, 4.458342, 40.791092], [4.538125, 4.218561, 25.00444], [4.517626, 4.242293, 33.231372], [4.357545, 4.424608, 41.39545], [4.541193, 4.152726, 0.54536], [0.322914, -0.127589, 26.778835], [0.388986, 0.024381, 34.973182], [0.350176, 0.158219, 43.155808], [2.595163, 2.787067, 26.781363], [2.530514, 2.943881, 34.973182], [2.569582, 3.077031, 43.156097], [1.410258, 1.506891, 29.13734], [1.321374, 1.596707, 37.322515], [1.373015, 1.582784, 45.452775], [4.255699, 1.330081, 28.572509], [4.240874, 1.322793, 36.714992], [4.398778, 1.518618, 44.906978], [1.510072, 4.427176, 29.136264], [1.598126, 4.516207, 37.322515], [1.553307, 4.505315, 45.459826], [4.494789, 4.260028, 28.568426], [4.517626, 4.242293, 36.714992], [4.354202, 4.433507, 44.925776], [5.372381, 5.651221, 22.732455], [5.453575, 5.738061, 30.881614], [5.450014, 5.814619, 39.064325], [5.492466, 6.05949, 47.237971], [3.304955, 2.813706, 30.881104], [3.308486, 2.895119, 39.064325], [3.236288, 3.061226, 47.276966], [-0.005586, 0.089055, 24.724756], [0.0, 0.0, 32.92761], [-0.004214, -0.010351, 41.09933], [2.913625, 2.969949, 24.715442], [2.9195, 2.9195, 32.92761], [2.921811, 2.911644, 41.099176], [2.89836, 2.891768, 0.023268], [0.007424, 0.054816, 28.844915], [0.0, 0.0, 37.018754], [0.000746, -0.046306, 45.20119], [2.917123, 2.977145, 28.840724], [2.9195, 2.9195, 37.018754], [2.915762, 2.884668, 45.193967], [3.006802, 6.089925, 26.815405], [2.979237, 5.800658, 34.973182], [2.980347, 5.590019, 43.162553], [5.771685, 3.183532, 26.781323], [5.779263, 2.881158, 34.973182], [5.771503, 2.65758, 43.162497], [2.878736, 0.096874, 22.596856], [2.870073, 0.193543, 30.879886], [2.859763, 0.038342, 39.064325], [2.872643, -0.222707, 47.219722], [0.058723, 3.106766, 30.880162], [0.059737, 2.957842, 39.064325], [0.035241, 2.629337, 47.218322]]}}, "run_times": ["r²SCAN relaxation of a strained layer in the DFT code, 4 runs (20 atoms): 38 to 165 s each on 16 vCPUs (AMD EPYC, Intel Xeon).", "r²SCAN bands and permittivity of a strained layer in the DFT code, 2 runs (20 atoms): 61 to 465 s each on 16 vCPUs (AMD EPYC, Intel Xeon).", "r²SCAN, HSE06, dielectric-dependent hybrid and spin–orbit levels of a strained layer in the DFT code, 2 runs (20 atoms): 209 to 256 s each on 16 vCPUs (AMD EPYC).", "r²SCAN relaxation of the superlattice (120 atoms): 710 s on 16 vCPUs (Intel Xeon)."]}